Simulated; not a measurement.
{"formula": "La3Pt8Ga", "space_group": "R3m", "property": "optical response and colour of a metal", "method": {"name": "r²SCAN", "program": "dft", "known_error": "In our tests on 21 metals, its reflectance near 633 nm missed the measured one by 4 percentage points in the median, but by 19 to 28 in copper, TiN and AuAl₂, and in an earlier test by 38 in VN."}, "notes": ["The spectrum is that of independent particles, without local fields or spin–orbit coupling. The free electrons' damping isn't calculated, but taken as 0.1 eV. The transitions between bands are smeared by 0.1 eV, and their lifetimes, which would smooth peaks and dips, are left out.", "A reflectance is a flat surface's at normal incidence, and the colour is that of its mirror reflection in daylight. They and ε are means over polarisations. The film is free-standing and has that mean ε, and the sunlight is AM1.5G. The sphere is far smaller than the wavelength, and a value for a range is a mean over photon energy.", "r²SCAN misplaces the f levels of La, so the transitions from or to them are unreliable.", "The lowest plasmon is taken as the first energy at which ε₁ rises through zero with an ε₂ under 2, or under 5 if that zero is sharp. The strongest peak of energy loss can lie far higher. Over 8 eV ε₁ often grazes zero, so the plasmon can be many eV wide, and another zero could have counted. Its energy hasn't been tested against measurement."], "caution": "The crystal's structure or ground state is in some doubt; see the notes after the results.", "structure": {"cell": {"a": 5.515, "c": 26.873}, "sites": [["La", "3a", 0, 0, 0], ["La", "3a", 0, 0, 0.1315], ["La", "3a", 0, 0, 0.5248], ["Pt", "3a", 0, 0, 0.3197], ["Pt", "3a", 0, 0, 0.8212], ["Pt", "9b", 0.164, 0.836, 0.4054], ["Pt", "9b", 0.1685, 0.8315, 0.9036], ["Ga", "3a", 0, 0, 0.6631]], "relaxed_in": "r²SCAN", "starting_structure": "a guess, made by putting other elements into a known structure and scaling its cell"}, "values": {"unscreened_plasma_energy_of_free_electrons_eV": 3.01, "least_unscreened_plasma_energy_over_polarisations_eV": 2.95, "polarisation_of_plasmon_and_onset": "none, as they are those of the mean ε", "lowest_plasmon_eV": 12.03, "interband_onset_eV": null, "reflectance_percent": {"450 nm": 53, "550 nm": 54, "633 nm": 52, "650 nm": 51}, "permittivity_at_633_nm": {"ε1": 7.7, "ε2": 23}, "interband_ε2": {"0.5 eV": 70, "0.75 eV": 38, "1 eV": 25, "1.25 eV": 22, "1.5 eV": 22, "2 eV": 23, "3 eV": 17, "5 eV": 9.2}, "colour_CIELAB": {"L*": 78, "a*": -2, "b*": 1, "C*": 2}, "sunlight_absorbed_by_an_opaque_piece_percent": 45, "daylight_through_a_10_nm_film_percent": 19, "width_of_hyperbolic_range_eV": 0.0, "absorption_of_a_small_sphere_in_water_um2_per_um3": {"400 to 700 nm": 12, "700 to 1350 nm": 5.3}, "mean_interband_ε2_from_800_to_2500_nm": 32}, "ground_state": {"method": "r²SCAN", "program": "dft", "energy_above_hull_meV_per_atom": 59, "magnetic_order": "none"}, "notes_on_the_results": {"notes": ["The free electrons' plasma energy is 3.01 eV (3.0 across c and 2.9 along c). The mean ε₁ first rises through zero at 1.04 eV, but with an ε₂ of 25 that is too damped to count as a plasmon. The lowest zero that is sharp, or has little loss, is the plasmon at 12.03 eV.", "The mean ε₂ of the transitions between bands is already over 1 at 0.3 eV, the lowest energy that is looked at, so no onset is given. A clear window, in which it stays under 1 just above the plasmon, is looked for only where the plasmon lies under 5 eV.", "The absorption of a small sphere of it in water has no strong, clear peak between 0.5 and 5 eV, but rises to 54 μm² per μm³ by 5 eV. The sphere's plasmon needs ε₁ near −3.5 and a small ε₂.", "From 2.63 eV to 2.95 eV, ε₁ is negative for one polarisation and positive for another, and that is the widest of several such stretches. But to count as hyperbolic it has to be larger in size than ε₂ in both, and no such range is 0.05 eV wide. Within that stretch it comes nearest at 2.86 eV, where ε is −1.4 + 17i across c and 1.4 + 18i along c.", "The remaining notes are on the crystal's structure and ground state.", "The crystal's relaxation moved far from the starting structure."]}, "run_times": {"this_property": ["r²SCAN single point with independent-particle optics (12 atoms, 256 k-points, 241 bands, k·p interpolation between the k-points): 5.9 min on 4 vCPUs (Intel Xeon)."]}}